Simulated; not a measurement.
{"formula": "Ti12Zn3Sn", "space_group": "Pmmm", "property": "magnetic ground state among collinear orders", "method": {"name": "r²SCAN", "program": "dft", "known_error": "On metals with no moment on V to Ni or in an f shell in our tests, it told rightly whether a magnet has a net moment or is an antiferromagnet in 4 of 7, gave moments to 7 of 18 that have no magnetic order, and made weak magnets' moments several times too large. Its competing phases and elements may have used any of our builds. Put on one zero, their energies agreed within 0.13 meV per atom in nine of ten, but about one magnetic run in fifty ended in another state."}, "notes": ["The moments are spins alone, and a site's is that within a sphere whose radius is about 0.4 of its atom's shortest bond.", "A label such as Ti3 counts that element's sites, in the structure's order.", "The values with spin–orbit coupling rest on a further run, with no atom moved and the spins started along c. All the others leave it out."], "caution": "Some of these results are doubtful; see the notes after them.", "values": {"magnetic_order": "antiferromagnetic", "kind_of_order_is_decided_in_this_method": true, "net_moment_μB_per_formula_unit": 0.0, "site_moments_μB": {"Ti3": [0.42, -0.42], "Ti4": [0.45, -0.45], "Ti5": [0.4, -0.4]}, "with_spin_orbit": {"sizes_of_spin_moments_μB": {"Ti": {"from": 0.0, "to": 0.46}}}, "without_it_on_the_same_k_points": {"sizes_of_spin_moments_μB": {"Ti": {"from": 0.0, "to": 0.46}}}, "list_of_orders": [{"order": "the ground state's order (spins opposed in all of the Ti3–Ti3 pairs at 2.49 Å, none of the Ti3–Ti4 pairs at 2.52 Å and all of the Ti4–Ti4 pairs at 2.66 Å)", "energy_meV_per_magnetic_atom": -4.9}, {"order": "spins opposed in none of the Ti3–Ti3 pairs at 2.49 Å, all of the Ti3–Ti4 pairs at 2.52 Å, half of the Ti1–Ti1 pairs at 2.54 Å, none of the Ti4–Ti4 pairs at 2.66 Å and all of the Ti2–Ti4 pairs at 3.13 Å", "energy_meV_per_magnetic_atom": -4.3}, {"order": "spins opposed in all of the Ti3–Ti3 pairs at 2.49 Å (0.5 μB on only half of the Ti)", "energy_meV_per_magnetic_atom": -3.9}, {"order": "spins opposed in none of the Ti3–Ti3 pairs at 2.49 Å, all of the Ti3–Ti4 pairs at 2.52 Å and none of the Ti4–Ti4 pairs at 2.66 Å (0.4 μB on only 1/3 of the Ti)", "energy_meV_per_magnetic_atom": 0}]}, "structure": {"cell": {"a": 5.091, "b": 5.098, "c": 10.199}, "sites": [["Ti", "2i", 0.2503, 0, 0], ["Ti", "2j", 0.2426, 0, 0.5], ["Ti", "2r", 0, 0.5, 0.1225], ["Ti", "2r", 0, 0.5, 0.3686], ["Ti", "4v", 0.5, 0.2484, 0.2436], ["Zn", "1f", 0.5, 0.5, 0], ["Zn", "2q", 0, 0, 0.2497], ["Sn", "1h", 0.5, 0.5, 0.5]], "relaxed_in": "r²SCAN", "starting_structure": "a calculated one from the Alexandria database"}, "ground_state": {"method": "r²SCAN", "program": "dft", "energy_above_hull_meV_per_atom": 21}, "notes_on_the_results": {"notes": ["By their coarse meshes of k-points, the list's energies can be several meV off.", "Spins are opposed in all of the Ti3–Ti3 pairs at 2.50 Å and in none of the Ti3–Ti4 pairs at 2.51 Å. DFT often gives a metal weak moments that the real one lacks, so this one's may not be real.", "This is the lowest state found from 35 collinear starts. The list's distances and energies, per magnetic atom, are from rougher runs with fewer k-points, on the structure relaxed from parallel spins. With the two compared states relaxed and with the full k-points, this state lies 6.2 meV per magnetic atom below the state that parallel spins led to. Some spins of a parallel start turned over by themselves, so there is no relaxed parallel state to compare with. The list leaves out further states, from −3.1 up. The atoms that count as magnetic here are 2/3 of the Ti."]}}